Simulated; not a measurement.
{"formula": "LiHP2O6", "space_group": "C2/c", "property": "relaxed structure and formation energy", "method": {"name": "r²SCAN", "program": "dft", "known_error": "On oxides and halides in our tests, it missed measured formation enthalpies by 0.07 eV per atom and volumes by 1% on average. Its competing phases and elements may have used any of our builds. Put on one zero, their energies agreed within 0.13 meV per atom in nine of ten, but about one magnetic run in fifty ended in another state."}, "notes": ["A learned potential took the relaxation's first steps, and DFT finished it. No distortion of lower symmetry was looked for, except any that an order of spins or orbitals brings, so the crystal may be unstable against one.", "The hull is built from a list of measured and predicted phases of these elements, in the same method. Most of those were relaxed by a learned potential and then loosely by DFT, which in a few left the potential's cell as it was.", "A label such as O1 counts that element's sites, in the structure's order.", "The formation energy is relative to bcc Li, H₂ molecules, black P (measured enthalpies usually start from red P or else from white P, which lies higher) and O₂ molecules.", "Our list of phases has no other structure of this formula, so none was compared.", "The gap in r²SCAN is typically 20 to 30% too narrow, by our tests."], "values": {"formation_energy_eV_per_atom": -2.154, "energy_above_hull_meV_per_atom": 18, "cohesive_energy_eV_per_atom": 4.93, "band_gap_eV": 6.57, "gap_is_direct": false, "least_direct_gap_eV": 6.63, "density_g_per_cm3": 2.33, "volume_Å3_per_atom": 11.83, "magnetic_order": "none", "dimensions_of_bonding": 3, "is_polar": false, "nearest_neighbours_Å": {"H–O": 1.19, "P–O": 1.46, "Li–O": 1.87}, "neighbours": {"Li": "4 O (2 at 1.87 and 2 at 2.05 Å) [LiO₄ tetrahedron, angles 101 to 134°]", "H": "2 O at 1.19 Å (176° apart)", "P": "4 O (1 at 1.46, 1 at 1.52 and 2 at 1.60 Å)", "O1": "1 H at 1.19 Å, 1 P at 1.52 Å and 1 Li at 2.05 Å", "O2": "1 P at 1.46 Å and 1 Li at 1.87 Å", "O3": "2 P at 1.60 Å (136° apart)"}, "lowest_mixture_of_other_formulas": [{"formula": "Li4HP5O15", "space_group": "P-1", "share_of_atoms": 0.625, "formation_energy_eV_per_atom": -2.347, "structure_is_from": "the Materials Project"}, {"formula": "HPO3", "space_group": "Pbcm", "share_of_atoms": 0.375, "formation_energy_eV_per_atom": -1.88, "structure_is_from": "our own calculations"}], "energy_above_that_mixture_meV_per_atom": 18}, "structure": {"cell": {"a": 10.274, "b": 10.514, "c": 4.658, "beta": 109.93}, "sites": [["Li", "4e", 0, 0.198, 0.25], ["H", "4e", 0, 0.6795, 0.25], ["P", "8f", 0.195, 0.4126, 0.6493], ["O", "8f", 0.0809, 0.3162, 0.617], ["O", "8f", 0.1608, 0.1284, 0.2114], ["O", "8f", 0.1601, 0.4636, 0.3079]], "relaxed_in": "r²SCAN", "before_relaxation": {"source": "a calculated one from the Alexandria database", "space_group": "C2/c", "cell": {"a": 10.318, "b": 10.923, "c": 4.721, "beta": 109.13}, "sites": [["Li", "4e", 0, 0.2068, 0.25], ["H", "4e", 0, 0.6723, 0.25], ["P", "8f", 0.1989, 0.4144, 0.6549], ["O", "8f", 0.0819, 0.3228, 0.618], ["O", "8f", 0.1586, 0.129, 0.2124], ["O", "8f", 0.1659, 0.4662, 0.3186]]}}, "notes_on_the_results": {"notes": ["Through its 4 O, Li shares corners with 4 P. Through its 4 O, P shares corners with 2 Li and 2 P (P–O–P 136°).", "The relaxed crystal is itself among the listed phases, one from Alexandria.", "No moments survive from a start with parallel spins.", "The band gap is indirect, from a point near k = (0.19, 0, 0.38) to Γ. The least direct gap lies at Γ. Here k is in the reciprocal axes of the conventional cell."]}, "run_times": {"relaxation_and_ground_state": ["The learned potential PET-MAD, first guess at the structure, which DFT may not use (20 atoms): 19 s on 4 vCPUs (Intel Xeon).", "r²SCAN single point, 2 runs (20 atoms): 7 s (36 k-points, spin-polarised) and 32 s (168 k-points) on 4 vCPUs.", "r²SCAN relaxation (20 atoms, 36 k-points, 7 steps): 13 s on 4 vCPUs (Intel Xeon 6975P-C).", "r²SCAN single point with band energies, 3 runs (20 atoms, 36 k-points): from 3 s (bands at 10 k-points) to 17 s (bands at 95 k-points) on 16 vCPUs, summing to 29 s.", "Together these used 12 vCPU-minutes."]}}